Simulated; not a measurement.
{"formula": "K2CdTe2", "space_group": "Ibam", "property": "electric field gradients and quadrupole couplings", "method": {"name": "r²SCAN+rVV10", "program": "dft", "known_error": "In our tests on 74 crystals, 83 quadrupole couplings of various elements lay typically 10% from the measured ones, and within 25% four times in five, though small ones can be far off."}, "notes": ["The gradients are for atoms at rest. Vzz is the tensor's principal value of largest size. A coupling is the size of eQVzz/h, for the isotope's tabulated quadrupole moment Q (Stone, IAEA, INDC(NDS)-0833, 2021).", "Spin–orbit coupling is left out, which can move the gradients at and beside Te. In our tests it moved some heavy elements' by next to nothing, and Bi's in Bi₂Se₃ by over half.", "The remaining notes are on the crystal's structure and ground state.", "The gap in r²SCAN+rVV10 is typically 20 to 30% too narrow, by our tests.", "With spin–orbit coupling a gap in r²SCAN+rVV10 is usually too narrow, so it needn't be nearer the real one than the gap without."], "values": {"sites": {"K": {"Vzz_1e21_V_per_m2": -0.84, "asymmetry": 0.67, "Vzz_axis": "towards a neighbouring Te", "isotope": "39K", "quadrupole_coupling_size_MHz": 1.23, "highest_NQR_line_MHz": 0.657}, "Cd": {"Vzz_1e21_V_per_m2": 0.51, "asymmetry": 0.51}, "Te": {"Vzz_1e21_V_per_m2": -23.5, "asymmetry": 0.17}}}, "structure": {"cell": {"a": 7.417, "b": 14.177, "c": 7.115}, "sites": [["K", "8j", 0.182, 0.3595, 0], ["Cd", "4a", 0, 0, 0.25], ["Te", "8j", 0.2096, 0.1135, 0]], "relaxed_in": "r²SCAN+rVV10", "starting_structure": "a calculated one, made by putting other elements into a structure from the Materials Project or the Crystallography Open Database and relaxing it with the learned potential PET-OMat"}, "ground_state": {"method": "r²SCAN+rVV10", "program": "dft", "energy_above_hull_meV_per_atom": 0, "magnetic_order": "none"}, "run_times": {"this_property": ["r²SCAN+rVV10 single point with electric field gradients (10 atoms, 120 k-points): 30 s on 4 vCPUs (Intel Xeon)."]}}